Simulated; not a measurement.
{"formula": "CsAg5F8", "space_group": "C2/m", "property": "band gap", "method": {"name": "HSE06, without phonons or spin–orbit coupling", "program": "dft", "known_error": "In our tests HSE06 and r²SCAN disagreed on which magnets are half-metals, as on Co₂MnSi and Co₂FeSi, and we have no test of one spin's gap against measurement."}, "notes": ["HSE06 exaggerates a metal's splitting of the spins, and can make a half-metal of one that really has no such gap, or no moments.", "The calculation keeps the crystal's symmetry, so it could miss a gap that needs orbitals or charges to order, or atoms to pair.", "The remaining notes are on the crystal's structure and ground state.", "Without a U, r²SCAN can turn an insulating oxide or halide with moments into a metal.", "r²SCAN can give a metal moments that are too large, or that the real one lacks, and can choose the wrong order."], "caution": "The crystal's structure or ground state is in some doubt; see the notes after the results.", "structure": {"cell": {"a": 16.504, "b": 3.669, "c": 7.913, "beta": 106.19}, "sites": [["Cs", "2a", 0, 0, 0], ["Ag", "2d", 0, 0.5, 0.5], ["Ag", "4i", 0.1614, 0, 0.4303], ["Ag", "4i", 0.1995, 0, 0.8297], ["F", "4i", 0.0736, 0, 0.6657], ["F", "4i", 0.2849, 0, 0.3492], ["F", "4i", 0.3279, 0, 0.9928], ["F", "4i", 0.4274, 0, 0.6884]], "relaxed_in": "r²SCAN", "starting_structure": "a calculated one from the Alexandria database"}, "values": {"band_gap_eV": 0.0, "gap_of_one_spin_eV": 3.43, "sizes_of_the_largest_moments_within_atomic_spheres_μB": {"Ag": 0.42, "F": 0.13}}, "ground_state": {"method": "r²SCAN", "program": "dft", "energy_above_hull_meV_per_atom": 64, "band_gap_eV": 0.0, "magnetic_order": "ferromagnetic", "kind_of_order_is_decided_in_this_method": false}, "notes_on_the_results": {"notes": ["It is a half-metal in HSE06: the majority spin has a gap of 3.43 eV, with the Fermi level about 1.2 eV above the gap's lower edge.", "In r²SCAN it is a half-metal too.", "The remaining notes are on the crystal's structure and ground state.", "The magnetic order is undecided, since the lowest states are too close to rank with confidence.", "The ground state's Fermi level lies about 0.4 eV below a gap of about 1.4 eV, with 2 holes between them for every 14 atoms."]}, "run_times": {"this_property": ["HSE06 single point with band energies, 2 runs (14 atoms, 80 k-points, bands at 5 k-points, spin-polarised): 91 s to 2.6 min each on 16 vCPUs (Intel Xeon).", "PBEsol+U single point, 2 runs (14 atoms, 15 k-points, spin-polarised): 6 to 8 s each on 4 vCPUs (Intel Xeon).", "PBEsol+U search for the lowest filling of the orbitals (14 atoms, 15 k-points, spin-polarised, light settings): 14 s on 4 vCPUs (Intel Xeon).", "Together these used 68 vCPU-minutes."]}}